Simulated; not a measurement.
{"formula": "IrAu2Zn3", "space_group": "Cmmm", "property": "Mössbauer parameters", "of": {"nucleus": "193Ir"}, "method": {"name": "r²SCAN", "program": "dft", "known_error": "These runs use's own PAW data, which differ from the ground state's."}, "notes": ["Spin–orbit coupling is left out, which can move the gradients at and beside Ir and Au. In our tests it moved some heavy elements' by next to nothing, and Bi's in Bi₂Se₃ by over half."], "structure": {"cell": {"a": 4.088, "b": 12.294, "c": 7.124}, "sites": [["Ir", "4i", 0, 0.3357, 0], ["Au", "2a", 0, 0, 0], ["Au", "2d", 0, 0, 0.5], ["Au", "4j", 0, 0.3353, 0.5], ["Zn", "4l", 0, 0.5, 0.2382], ["Zn", "8n", 0, 0.1726, 0.2331]], "relaxed_in": "r²SCAN", "starting_structure": "a calculated one from the Alexandria database"}, "values": {"sites": {"Ir": {"isomer_shift_mm_per_s": -0.97, "quadrupole_splitting_mm_per_s": 2.12, "Vzz_1e21_V_per_m2": 13.8, "asymmetry": 0.1, "Vzz_axis": "along c"}}}, "ground_state": {"method": "r²SCAN", "program": "dft", "energy_above_hull_meV_per_atom": 12, "magnetic_order": "none"}, "notes_on_the_results": {"notes": ["The parameters are for atoms at rest. Velocities are for the γ ray of 73 keV. The splitting has the sign of eQVzz, for the ground level's tabulated quadrupole moment Q of +751 mb (Stone, IAEA, INDC(NDS)-0833, 2021).", "By Löwdin's projections in the DFT code, Ir's d orbitals hold 8.54 electrons, and dxy + dx²−y² − (dxz + dyz)/2 − dz² is −0.08, with z along the axis of Vzz. These counts move charge from anions to cations, so they compare only between sites with like neighbours, and to about 0.03 electron. A positive imbalance makes Vzz more positive, but uneven p orbitals, which aren't counted, often outweigh it.", "The isomer shift is against Ir metal, from the density at the nucleus by a straight line that is fitted to the measured shifts of 7 sites. So few sites make the known error itself unsure, and five of them are complex ions, which we calculated in salts of our own choice."]}, "run_times": {"this_property": ["r²SCAN single point with electric field gradients (12 atoms, 1,120 k-points): 1.7 min on 4 vCPUs (Intel Xeon).", "r²SCAN single point with electric field gradients on a coarser k-mesh as a check (12 atoms, 480 k-points): 26 s on 4 vCPUs (Intel Xeon).", "r²SCAN single point (12 atoms, 480 k-points): 56 s on 4 vCPUs (AMD EPYC).", "Together these used 12 vCPU-minutes."]}}